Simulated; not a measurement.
{"material": "R-3m Y₂C(0001) on Pbcn FeAl₃Si₂(110)", "family": "joints between two conductors", "design": {"substrate": "FeAl3Si2", "film": "Y2C", "fit": 1}, "method": "One abrupt interface between two stoichiometric slabs in vacuum, at 0 K, with the film strained to the substrate. Indices are on the axes of each space group's standard setting. Each crystal was relaxed beforehand in r²SCAN+rVV10 in VASP. The learned potential PET-MAD ranked its faces and endings, and with D3 chose the arrangement, and but for magnetic metals and some other magnets set the film's thinning and inner displacements and each slab's far face, which DFT holds as they are. r²SCAN+rVV10 in our DFT code (PAW, 480 eV, dipole correction) relaxed up to 6 Å on each side of the interface, and the same atoms of each slab alone, for up to three pairs of endings. The values are those of the pair with the highest work of separation less the cost of its two cuts, which is the potential's less what the bare slabs gain in DFT.", "check_against_measurements": {"summary": "The works were compared with published values for 30 pairs. The 6 pairs of solid elements, whose values rest on estimated surface energies, were 0.27 J/m² off (root mean square), but the 24 of a metal on a carbide, nitride or boride, mostly measured as liquid drops and then raised by 28% (the median by which the solid metals' calculated surface energies exceed their liquids' measured surface tensions), were 1.3 J/m² too high on average, and their differences hardly beat predicting none (1.15 against 1.26 J/m²). The work functions of 41 faces, nearly all of elements, were 0.31 eV off, and 0.11 eV too low on average. Works between other compounds, and the distance, are unchecked. About a fifth of the library was added after this comparison: most of its magnets, ordered alloys and semimetals, every crystal of over 24 atoms, and those with Pr, Nd or a noble gas.", "properties": {"work of separation": {"bar": "missed, with an error in a change of 1.18 J/m², against a bar of 0.45 and 1.44 for predicting no change", "least_change_taken_as_resolved": "1.45 J/m²"}, "contact potential": {"bar": "missed, with an error in a change of 0.41 eV, against a bar of 0.30 and 0.82 for predicting no change", "least_change_taken_as_resolved": "0.45 eV"}}}, "warnings": ["Nothing tests how far the two crystals would react in time, or whether this interface could be grown. Other faces, endings or oxygen contents can give very different values."], "substrate": {"formula": "FeAl3Si2", "space_group": "Pbcn", "lattice_lengths_A": [6.012, 6.014, 9.382], "face": "(110)", "cells_in_the_ending": 1, "outer_planes_before_relaxing": "Al₂Si₂, Fe₄Al₄ at 1.0 Å, Al₂Si₂ at 1.8 Å", "on_the_relaxed_bare_face": "each element's outermost atom lies at a depth of 0.0 Å for Al, 0.4 Å for Si and 1.0 Å for Fe", "bare_work_function_eV": 4.46}, "film": {"formula": "Y2C", "space_group": "R-3m", "lattice_lengths_A": [3.61, 3.61, 18.305], "face": "(0001)", "cells_in_the_ending": 1, "outer_planes_before_relaxing": "Y, C at 1.3 Å, Y at 2.7 Å", "on_the_relaxed_bare_face": "each element's outermost atom lies at a depth of 0.0 Å for Y and 1.2 Å for C", "note": "The lattice lengths are the unstrained crystal's, and the bare levels the strained film's.", "bare_work_function_eV": 4.0}, "fit": "14 cells of Y₂C(0001) on 2 of FeAl₃Si₂(110), with [41-50] along [001], in 159.6 Å² and 228 atoms; the film is strained by +2.8% and −1.8% in the plane and −0.1% along its normal", "values": {"work_of_separation_J_per_m2": 2.5, "shortest_distance_across_A": 2.79, "contact_potential_eV": -0.46}, "standard_errors": {"work_of_separation_J_per_m2": 0.04, "contact_potential_eV": 0.09, "shortest_distance_across_A": 0.02}, "definitions": {"work_of_separation_J_per_m2": "The energy to part the interface into two relaxed slabs, with the film still strained.", "shortest_distance_across_A": "The shortest distance between an atom of the substrate and one of the film.", "contact_potential_eV": "The film's work function less the substrate's, on the bare faces that join.", "standard_errors": "Rough allowances for tied endings, a field in a slab, charge in r²SCAN's bands or a semimetal's gap on the k-mesh. They aren't statistical, and leave out the method's own error."}, "search": ["the learned potential PET-MAD, with D3's dispersion, relaxed 32 placings of 2 pairs of endings, and has a work of separation of 2.47 J/m² for this one", "FeAl₃Si₂ ends, before relaxing and in one cell of its face, in Al₂Si₂, Fe₄Al₄ at 1.0 Å, Al₂Si₂ at 1.8 Å", "Y₂C ends, before relaxing and in one cell of its face, in Y, C at 1.3 Å, Y at 2.7 Å"], "other_endings": ["in the same DFT with FeAl₃Si₂ ending in Al₄Si₄, Al₂Si₂ at 1.3 Å, Fe₄Al₄ at 2.2 Å, Al₂Si₂ at 3.0 Å, which ranks 0.10 J/m² behind: contact potential −0.63 eV and work of separation 2.42 J/m², with a bare work function of 4.63 eV for FeAl₃Si₂ and Y–Si nearest across (its joined cell's furthest atom, of Si, moved 0.93 Å)", "another pair of endings ties with the first, in this ranking or in the potential's alone, so its values could have come first"], "bonding": "shortest distance across 2.79 Å (Y–Si, the film's atom first); contacts within 1.17 times their covalent radii and 0.7 Å of both atoms' shortest: Y–Si 6.3 per nm² at 2.79–3.42 Å, Y–Al 15.7 per nm² at 2.85–3.54 Å, Y–Fe 5.6 per nm² at 2.93–3.44 Å", "structure": {"cell_A": [[0.0, 9.382, 0.0], [-17.006, 0.0, 0.0], [0.0, 0.0, 35.84]], "symbols": "Si Si Al Al Al Al Si Si Al Al Si Si Fe Fe Al Al Al Al Fe Fe Si Si Al Al Si Si Al Al Al Al Si Si Al Al Si Si Fe Fe Al Al Al Al Fe Fe Si Si Al Al Si Si Al Al Al Al Si Si Al Al Si Si Fe Fe Al Al Al Al Fe Fe Si Si Al Al Si Si Al Al Al Al Si Si Al Al Si Si Fe Fe Al Al Al Al Fe Fe Si Si Al Al Si Si Al Al Al Al Si Si Al Al Si Si Fe Fe Al Al Al Al Fe Fe Si Si Al Al Si Si Al Al Al Al Si Si Al Al Si Si Fe Fe Al Al Al Al Fe Fe Si Si Al Al Y C Y Y C Y Y C Y Y C Y Y C Y Y C Y Y C Y Y C Y Y C Y Y C Y Y C Y Y C Y Y C Y Y C Y Y C Y Y C Y Y C Y Y C Y Y C Y Y C Y Y C Y Y C Y Y C Y Y C Y Y C Y Y C Y Y C Y Y C Y", "substrate_atoms": 144, "positions_from_the_learned_potential_A": [[-3.53, 7.96, 6.74], [-7.78, 6.12, 6.74], [-0.91, 8.05, 6.76], [-5.16, 6.02, 6.76], [-3.35, 1.4, 6.8], [-7.6, 3.3, 6.8], [-0.81, 1.51, 6.81], [-5.06, 3.18, 6.81], [-6.44, 8.02, 8.02], [-2.19, 6.05, 8.02], [-6.35, 1.51, 8.29], [-2.1, 3.18, 8.3], [-0.06, 7.04, 8.96], [-4.31, 7.03, 8.96], [-0.06, 0.02, 8.88], [-4.31, 4.67, 8.88], [-4.23, 9.36, 8.86], [-16.99, 4.71, 8.86], [-8.48, 2.35, 9.05], [-4.22, 2.34, 9.04], [-2.18, 7.94, 9.68], [-6.43, 6.14, 9.69], [-2.13, 1.26, 9.97], [-6.38, 3.43, 9.97], [-7.82, 7.92, 11.05], [-3.57, 6.16, 11.05], [-5.23, 8.12, 11.05], [-0.98, 5.95, 11.05], [-7.54, 1.26, 11.1], [-3.28, 3.43, 11.1], [-4.95, 1.47, 11.12], [-0.7, 3.23, 11.12], [-2.16, 8.1, 12.25], [-6.41, 5.97, 12.25], [-2.09, 1.45, 12.51], [-6.34, 3.24, 12.51], [-4.3, 7.04, 13.16], [-0.05, 7.04, 13.16], [-4.26, 9.38, 13.21], [-0.02, 4.69, 13.23], [-17.0, 9.38, 13.25], [-4.24, 4.69, 13.23], [-4.19, 2.34, 13.26], [-8.45, 2.35, 13.26], [-6.4, 7.89, 13.89], [-2.15, 6.2, 13.92], [-6.35, 1.3, 14.15], [-2.1, 3.37, 14.2], [-3.57, 7.91, 15.29], [-7.81, 6.19, 15.26], [-0.95, 8.14, 15.39], [-5.21, 5.92, 15.35], [-3.28, 1.23, 15.38], [-7.53, 3.46, 15.34], [-0.68, 1.44, 15.39], [-4.92, 3.23, 15.38], [-6.38, 8.1, 16.42], [-2.16, 5.91, 16.44], [-6.33, 1.34, 16.67], [-2.1, 3.29, 16.76], [-0.02, 7.03, 17.4], [-4.27, 7.02, 17.32], [-8.34, 9.38, 17.64], [-4.19, 4.69, 17.67], [-4.34, 9.37, 17.61], [-8.47, 4.78, 17.54], [-8.43, 2.39, 17.4], [-4.21, 2.33, 17.41], [-2.2, 7.85, 18.0], [-6.39, 6.29, 18.13], [-2.06, 1.21, 18.05], [-6.36, 3.34, 17.97], [-12.04, 7.96, 6.74], [-16.28, 6.12, 6.74], [-9.41, 8.05, 6.76], [-13.66, 6.02, 6.76], [-11.85, 1.4, 6.8], [-16.1, 3.3, 6.8], [-9.31, 1.51, 6.81], [-13.56, 3.18, 6.81], [-14.94, 8.02, 8.02], [-10.69, 6.05, 8.02], [-14.85, 1.51, 8.29], [-10.6, 3.18, 8.3], [-8.56, 7.04, 8.96], [-12.81, 7.03, 8.96], [-8.56, 0.02, 8.88], [-12.82, 4.67, 8.88], [-12.74, 9.36, 8.86], [-8.49, 4.71, 8.86], [-16.98, 2.35, 9.05], [-12.73, 2.34, 9.04], [-10.68, 7.94, 9.68], [-14.94, 6.14, 9.69], [-10.63, 1.26, 9.97], [-14.88, 3.43, 9.97], [-16.33, 7.92, 11.05], [-12.08, 6.16, 11.05], [-13.74, 8.12, 11.05], [-9.48, 5.95, 11.05], [-16.04, 1.26, 11.1], [-11.79, 3.43, 11.1], [-13.45, 1.47, 11.12], [-9.2, 3.23, 11.12], [-10.66, 8.1, 12.25], [-14.91, 5.97, 12.25], [-10.6, 1.45, 12.51], [-14.85, 3.24, 12.51], [-12.81, 7.04, 13.16], [-8.55, 7.04, 13.16], [-12.78, 9.38, 13.21], [-8.53, 4.7, 13.21], [-8.5, 9.38, 13.22], [-12.75, 4.69, 13.23], [-12.7, 2.34, 13.27], [-16.95, 2.35, 13.27], [-14.92, 7.88, 13.91], [-10.66, 6.2, 13.92], [-14.85, 1.32, 14.21], [-10.6, 3.4, 14.17], [-12.06, 7.93, 15.29], [-16.32, 6.15, 15.34], [-9.46, 8.17, 15.34], [-13.68, 5.93, 15.35], [-11.83, 1.26, 15.36], [-16.07, 3.47, 15.39], [-9.17, 1.46, 15.37], [-13.43, 3.27, 15.4], [-14.86, 8.17, 16.43], [-10.62, 6.05, 16.49], [-14.79, 1.37, 16.75], [-10.54, 3.44, 16.7], [-8.51, 7.08, 17.29], [-12.76, 7.06, 17.33], [-16.82, 9.36, 17.68], [-12.55, 4.72, 17.68], [-12.77, 9.37, 17.69], [-0.18, 4.69, 17.75], [-16.93, 2.33, 17.41], [-12.69, 2.37, 17.46], [-10.56, 7.99, 18.11], [-14.81, 6.1, 17.79], [-10.53, 1.32, 17.78], [-14.89, 3.52, 17.93], [-4.94, 8.03, 29.1], [-6.57, 6.69, 27.82], [-4.53, 6.03, 26.44], [-6.52, 6.66, 23.02], [-4.44, 6.02, 21.76], [-4.84, 7.93, 20.31], [-7.37, 1.33, 29.1], [-8.99, 9.38, 27.82], [-6.96, 8.71, 26.44], [-8.91, 9.27, 23.01], [-6.91, 8.65, 21.62], [-7.33, 1.33, 20.31], [-6.16, 4.68, 29.1], [-7.78, 3.34, 27.82], [-5.75, 2.68, 26.44], [-7.76, 3.28, 23.04], [-5.72, 2.63, 21.79], [-6.06, 4.69, 20.49], [-11.02, 0.66, 29.1], [-12.64, 8.71, 27.82], [-10.61, 8.04, 26.44], [-12.63, 8.61, 23.07], [-10.61, 7.96, 21.83], [-11.0, 0.51, 20.47], [-9.8, 4.01, 29.1], [-11.42, 2.67, 27.82], [-9.39, 2.01, 26.44], [-11.34, 2.59, 23.04], [-9.35, 1.94, 21.7], [-9.76, 3.85, 20.24], [-8.59, 7.36, 29.1], [-10.21, 6.02, 27.82], [-8.18, 5.36, 26.44], [-10.16, 5.91, 22.97], [-8.16, 5.26, 21.67], [-8.51, 7.26, 20.26], [-14.66, 9.37, 29.1], [-16.28, 8.04, 27.82], [-14.25, 7.37, 26.44], [-16.2, 8.0, 23.07], [-14.23, 7.33, 21.68], [-14.63, 9.33, 20.32], [-13.45, 3.34, 29.1], [-15.07, 2.0, 27.82], [-13.04, 1.34, 26.44], [-15.01, 1.95, 23.06], [-13.02, 1.23, 21.76], [-13.32, 3.22, 20.41], [-12.23, 6.69, 29.1], [-13.85, 5.35, 27.82], [-11.82, 4.69, 26.44], [-13.79, 5.29, 23.0], [-11.75, 4.59, 21.63], [-12.23, 6.67, 20.29], [-1.3, 8.7, 29.1], [-2.92, 7.36, 27.82], [-0.89, 6.7, 26.44], [-2.86, 7.34, 23.06], [-0.86, 6.68, 21.78], [-1.2, 8.74, 20.46], [-0.08, 2.67, 29.1], [-1.71, 1.33, 27.82], [-16.68, 0.67, 26.44], [-1.67, 1.34, 23.04], [-16.58, 0.65, 21.74], [-0.04, 2.63, 20.33], [-15.88, 6.02, 29.1], [-0.49, 4.68, 27.82], [-15.47, 4.02, 26.44], [-0.45, 4.64, 23.03], [-15.41, 3.97, 21.75], [-15.89, 5.98, 20.41], [-3.73, 2.0, 29.1], [-5.35, 0.66, 27.82], [-3.32, 9.38, 26.44], [-5.32, 0.58, 23.01], [-3.28, 9.37, 21.77], [-3.76, 2.03, 20.38], [-2.51, 5.35, 29.1], [-4.14, 4.01, 27.82], [-2.1, 3.35, 26.44], [-4.03, 4.0, 23.05], [-2.06, 3.35, 21.65], [-2.4, 5.42, 20.28]], "relaxed_positions_A": [[-3.53, 7.96, 6.74], [-7.78, 6.12, 6.74], [-0.91, 8.05, 6.76], [-5.16, 6.02, 6.76], [-3.35, 1.4, 6.8], [-7.6, 3.3, 6.8], [-0.81, 1.51, 6.81], [-5.06, 3.18, 6.81], [-6.44, 8.02, 8.02], [-2.19, 6.05, 8.02], [-6.35, 1.51, 8.29], [-2.1, 3.18, 8.3], [-0.06, 7.04, 8.96], [-4.31, 7.03, 8.96], [-0.06, 0.02, 8.88], [-4.31, 4.67, 8.88], [-4.23, 9.36, 8.86], [-16.99, 4.71, 8.86], [-8.48, 2.35, 9.05], [-4.22, 2.34, 9.04], [-2.18, 7.94, 9.68], [-6.43, 6.14, 9.69], [-2.13, 1.26, 9.97], [-6.38, 3.43, 9.97], [-7.82, 7.92, 11.05], [-3.57, 6.16, 11.05], [-5.23, 8.12, 11.05], [-0.98, 5.95, 11.05], [-7.54, 1.26, 11.1], [-3.28, 3.43, 11.1], [-4.95, 1.47, 11.12], [-0.7, 3.23, 11.12], [-2.16, 8.1, 12.25], [-6.41, 5.97, 12.25], [-2.09, 1.45, 12.51], [-6.34, 3.24, 12.51], [-4.3, 7.04, 13.16], [-0.05, 7.04, 13.16], [-4.26, 9.38, 13.22], [-0.01, 4.69, 13.24], [-16.99, 9.38, 13.26], [-4.23, 4.69, 13.24], [-4.2, 2.34, 13.29], [-8.46, 2.36, 13.27], [-6.41, 7.88, 13.91], [-2.15, 6.21, 13.94], [-6.35, 1.31, 14.18], [-2.09, 3.36, 14.25], [-3.58, 7.9, 15.3], [-7.83, 6.19, 15.29], [-0.94, 8.15, 15.41], [-5.21, 5.91, 15.36], [-3.3, 1.22, 15.42], [-7.56, 3.47, 15.38], [-0.68, 1.42, 15.45], [-4.93, 3.24, 15.41], [-6.4, 8.09, 16.48], [-2.18, 5.93, 16.48], [-6.35, 1.33, 16.72], [-2.12, 3.32, 16.84], [-0.04, 7.05, 17.47], [-4.3, 7.02, 17.34], [-8.38, 9.4, 17.61], [-4.2, 4.7, 17.71], [-4.37, 9.36, 17.62], [-8.48, 4.81, 17.62], [-8.45, 2.41, 17.45], [-4.23, 2.32, 17.48], [-2.26, 7.8, 18.09], [-6.4, 6.31, 18.2], [-2.09, 1.18, 18.05], [-6.37, 3.35, 17.98], [-12.04, 7.96, 6.74], [-16.28, 6.12, 6.74], [-9.41, 8.05, 6.76], [-13.66, 6.02, 6.76], [-11.85, 1.4, 6.8], [-16.1, 3.3, 6.8], [-9.31, 1.51, 6.81], [-13.56, 3.18, 6.81], [-14.94, 8.02, 8.02], [-10.69, 6.05, 8.02], [-14.85, 1.51, 8.29], [-10.6, 3.18, 8.3], [-8.56, 7.04, 8.96], [-12.81, 7.03, 8.96], [-8.56, 0.02, 8.88], [-12.82, 4.67, 8.88], [-12.74, 9.36, 8.86], [-8.49, 4.71, 8.86], [-16.98, 2.35, 9.05], [-12.73, 2.34, 9.04], [-10.68, 7.94, 9.68], [-14.94, 6.14, 9.69], [-10.63, 1.26, 9.97], [-14.88, 3.43, 9.97], [-16.33, 7.92, 11.05], [-12.08, 6.16, 11.05], [-13.74, 8.12, 11.05], [-9.48, 5.95, 11.05], [-16.04, 1.26, 11.1], [-11.79, 3.43, 11.1], [-13.45, 1.47, 11.12], [-9.2, 3.23, 11.12], [-10.66, 8.1, 12.25], [-14.91, 5.97, 12.25], [-10.6, 1.45, 12.51], [-14.85, 3.24, 12.51], [-12.81, 7.04, 13.16], [-8.55, 7.04, 13.16], [-12.79, 9.38, 13.22], [-8.52, 4.7, 13.21], [-8.5, 9.38, 13.22], [-12.75, 4.7, 13.24], [-12.71, 2.35, 13.28], [-16.96, 2.35, 13.3], [-14.93, 7.87, 13.95], [-10.67, 6.2, 13.93], [-14.85, 1.34, 14.25], [-10.6, 3.39, 14.2], [-12.07, 7.93, 15.31], [-16.34, 6.16, 15.37], [-9.46, 8.18, 15.35], [-13.69, 5.93, 15.37], [-11.83, 1.27, 15.4], [-16.08, 3.48, 15.44], [-9.19, 1.46, 15.39], [-13.43, 3.3, 15.43], [-14.86, 8.2, 16.47], [-10.64, 6.07, 16.56], [-14.81, 1.38, 16.83], [-10.54, 3.48, 16.74], [-8.52, 7.11, 17.32], [-12.78, 7.07, 17.37], [-16.8, 9.38, 17.74], [-12.56, 4.73, 17.7], [-12.76, 9.39, 17.73], [-0.19, 4.72, 17.77], [-16.97, 2.35, 17.48], [-12.7, 2.38, 17.51], [-10.57, 7.99, 18.18], [-14.82, 6.14, 17.83], [-10.56, 1.37, 17.85], [-14.9, 3.54, 17.98], [-4.91, 7.97, 29.12], [-6.53, 6.63, 27.83], [-4.5, 5.96, 26.45], [-6.49, 6.62, 23.04], [-4.41, 5.97, 21.78], [-4.82, 7.9, 20.36], [-7.34, 1.27, 29.12], [-8.96, 9.31, 27.83], [-6.93, 8.64, 26.45], [-8.89, 9.24, 23.07], [-6.9, 8.63, 21.67], [-7.3, 1.29, 20.36], [-6.12, 4.62, 29.12], [-7.75, 3.28, 27.83], [-5.71, 2.61, 26.45], [-7.73, 3.23, 23.08], [-5.71, 2.6, 21.8], [-6.07, 4.65, 20.5], [-10.98, 0.6, 29.12], [-12.6, 8.64, 27.83], [-10.57, 7.97, 26.45], [-12.6, 8.56, 23.12], [-10.58, 7.9, 21.87], [-10.99, 0.46, 20.52], [-9.77, 3.95, 29.12], [-11.39, 2.61, 27.83], [-9.36, 1.94, 26.45], [-11.34, 2.55, 23.1], [-9.34, 1.88, 21.73], [-9.77, 3.79, 20.31], [-8.55, 7.3, 29.12], [-10.18, 5.96, 27.83], [-8.14, 5.29, 26.45], [-10.13, 5.87, 23.04], [-8.15, 5.22, 21.71], [-8.51, 7.23, 20.34], [-14.63, 9.31, 29.12], [-16.25, 7.97, 27.83], [-14.22, 7.3, 26.45], [-16.19, 7.96, 23.11], [-14.22, 7.27, 21.72], [-14.62, 9.25, 20.34], [-13.41, 3.28, 29.12], [-15.03, 1.94, 27.83], [-13.0, 1.27, 26.45], [-14.99, 1.91, 23.1], [-12.99, 1.19, 21.8], [-13.32, 3.16, 20.46], [-12.2, 6.63, 29.12], [-13.82, 5.29, 27.83], [-11.79, 4.62, 26.45], [-13.78, 5.25, 23.06], [-11.74, 4.55, 21.67], [-12.19, 6.62, 20.37], [-1.26, 8.64, 29.12], [-2.89, 7.3, 27.83], [-0.86, 6.63, 26.45], [-2.85, 7.31, 23.09], [-0.82, 6.65, 21.81], [-1.17, 8.71, 20.5], [-0.05, 2.61, 29.12], [-1.67, 1.27, 27.83], [-16.65, 0.6, 26.45], [-1.65, 1.3, 23.09], [-16.56, 0.61, 21.78], [-0.02, 2.59, 20.4], [-15.84, 5.96, 29.12], [-0.46, 4.62, 27.83], [-15.43, 3.95, 26.45], [-0.44, 4.61, 23.08], [-15.39, 3.92, 21.78], [-15.87, 5.93, 20.46], [-3.69, 1.94, 29.12], [-5.32, 0.6, 27.83], [-3.28, 9.31, 26.45], [-5.29, 0.56, 23.06], [-3.26, 9.35, 21.8], [-3.73, 2.01, 20.44], [-2.48, 5.29, 29.12], [-4.1, 3.95, 27.83], [-2.07, 3.28, 26.45], [-4.03, 3.96, 23.09], [-2.04, 3.32, 21.7], [-2.38, 5.39, 20.31]], "largest_force_eV_per_A": 0.045}, "run_times": ["structure search with the learned potential PET-MAD and D3 (228 atoms): 421 s on 16 vCPUs (AMD EPYC).", "r²SCAN+rVV10 relaxation of a slab in our DFT code, 3 runs (84 to 228 atoms): 555 to 9,987 s each on 16 vCPUs (Intel Xeon).", "r²SCAN+rVV10 single point of a slab in our DFT code, 3 runs (84 to 228 atoms): 708 to 4,336 s each on 16 vCPUs (Intel Xeon).", "r²SCAN+rVV10 relaxation of a slab in our DFT code, 2 runs (144 atoms): 170 to 274 s each on 16 vCPUs (Intel Xeon).", "r²SCAN+rVV10 single point of a slab in our DFT code, 2 runs (144 atoms): 58 to 78 s each on 16 vCPUs (AMD EPYC, Intel Xeon)."]}